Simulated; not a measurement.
{"material": "CuPd(110) on Ta₂O₅(110) (B-type pentoxide structure)", "family": "metal films on oxides and halides", "design": {"metal": "CuPd(110)", "substrate": "Ta2O5(110)"}, "interface": "CuPd(110) on Ta₂O₅(110) (B-type pentoxide structure)", "metal_structure": "caesium chloride", "model": "A clean film on a clean face, at 0 K. It is strained to a common cell with at least six of its atoms to a layer, and never to a smaller one or a multiple of that, even where the two lattices match, so it usually meets the face at many different sites. The work of adhesion is the work to part them, or twice the metal's surface energy if that is less. The contact angle follows from it by the Young–Dupré equation.", "method": "r²SCAN+rVV10 with PAW at 450 eV, in the DFT code. The learned potential PET-MAD searched for the face's reconstruction and the film's placing, and DFT relaxed the lowest that it found, with the ceramic's lower half held and the film's outer layers rigid. There is no dipole correction. Each material's crystal and surface energy, and an insulator's band edges, were calculated once beforehand, and aren't among this design's timed runs.", "check_against_measurements": {"summary": "The work of adhesion was compared with published wetting, mostly read at second hand (Harding 1970, Ogino 1973, Li 1992, Gladkikh 2015, and others). Nearly all is of liquid drops, whose works were divided by 0.78, the median ratio of the liquids' measured tensions to the calculated surface energies. On 46 pairs, changes were 0.73 J/m² off, against 0.84 for predicting none, but changes of substrate alone were no better than predicting none, and Fe, Co and Ni on silica came out about 1 J/m² too low. So the least change is supported only for a change of metal. A single contact angle, fitted to all pairs, does better, at 0.60. Pairs that reacted in the laboratory were left out, though some are allowed here, such as Ti on MgO. The angle was not scored, and the height and the barrier are unchecked. Three pairs that were found later, on Y₂O₃ and BaTiO₃, were missed by 0.4 to 0.6 J/m², and leave those figures nearly as they are. Only 16 of the listed crystals were compared, so the rest are unchecked, as are films of Sb, Bi and compounds.", "properties": {"work of adhesion": {"bar": "missed, with an error in a change of 0.73 J/m² where at most 0.45 was allowed, and 73% of signs right where 80% were needed", "least_change_taken_as_resolved": "0.8 J/m²"}}, "failed": {"a work of adhesion's change between two substrates": "an error in a change of 0.68 J/m², against a bar of 0.45 and 0.60 for predicting no change"}}, "warnings": ["There is no Hubbard U, and no spin unless the metal is a magnet, so electrons that pass to the oxide's cations are poorly described.", "The film is perfectly ordered, and none of its elements is let gather at a face. Its contact angle is only formal."], "work_of_adhesion_J_per_m2": 1.19, "work_to_part_J_per_m2": 1.19, "work_to_part_before_sides_relax_J_per_m2": 1.52, "work_to_part_by_PET_MAD_J_per_m2": 0.75, "given_back_as_sides_relax_J_per_m2": {"film": 0.05, "ceramic": 0.28}, "contact_angle_degrees": 113, "metal_surface_energy_J_per_m2": 1.95, "ceramic_surface_energy_mean_of_both_faces_J_per_m2": 1.43, "first_layer_above_highest_ceramic_atom_angstrom": 2.0, "first_layer_to_nearest_ceramic_atom": {"Cu–O": {"least_angstrom": 1.97, "mean_angstrom": 2.74, "film_atoms": 12, "film_atoms_near_the_least": 4, "near_means_within_angstrom": 0.35}, "Cu–Ta": {"least_angstrom": 2.79, "mean_angstrom": 3.29, "film_atoms": 12, "film_atoms_near_the_least": 6, "near_means_within_angstrom": 0.35}, "Pd–O": {"least_angstrom": 2.12, "mean_angstrom": 2.75, "film_atoms": 12, "film_atoms_near_the_least": 4, "near_means_within_angstrom": 0.35}, "Pd–Ta": {"least_angstrom": 2.66, "mean_angstrom": 3.24, "film_atoms": 12, "film_atoms_near_the_least": 6, "near_means_within_angstrom": 0.35}}, "in_the_top_angstrom_of_a_cell_of_the_bare_face": "2 O and 1 Ta", "area_angstrom2": 146.7, "film_principal_strains": [0.0152, -0.0322], "angle_as_laid_between_film_shortest_in_plane_bond_and_face_shortest_repeat_degrees": 12.9, "k_mesh": [3, 2, 1], "electron_barrier_with_HSE06_edges_eV": 2.23, "ceramic_HSE06_gap_on_its_mesh_eV": 4.79, "barrier_range_over_the_middle_atoms_eV": 0.71, "barrier_definition": "The bulk's HSE06 conduction edge, lined up on the electrostatic potential at the slab's middle atoms, less the slab's r²SCAN+rVV10 Fermi level. The range is the span of those atoms' line-ups. That span is between single sites of a thin, relaxed slab, and isn't the mean's error. In 173 test designs the innermost atoms alone moved the mean by at most about 0.25 eV.", "bulk_HSE06_and_r2SCAN_edges_seconds_on_16_CPUs": 100, "crystals": ["Ta₂O₅ is indexed in C2/c, with a = 12.782 Å, b = 4.846 Å, c = 5.512 Å, β = 104.2°, as DFT relaxed it. It started from the Crystallography Open Database's entry 1528678, of Nb2O5, which PET-MAD relaxed first.", "CuPd is indexed in Pm-3m, with a = 2.966 Å, as DFT relaxed it. It started from the Crystallography Open Database's entry 9008813, which PET-MAD relaxed first."], "structure_relaxed_by_PET_MAD": {"cell_angstrom": [[-7.081, 6.652, 0.0], [-7.887, -13.304, 0.0], [0.0, 0.0, 27.772]], "elements": ["O", "O", "O", "O", "Ta", "Ta", "Ta", "Ta", "O", "O", "O", "O", "O", "O", "O", "O", "O", "O", "O", "O", "Ta", "Ta", "Ta", "Ta", "O", "O", "O", "O", "O", "O", "O", "O", "Ta", "Ta", "Ta", "Ta", "O", "O", "O", "O", "O", "O", "O", "O", "O", "O", "O", "O", "Ta", "Ta", "Ta", "Ta", "O", "O", "O", "O", "O", "O", "O", "O", "Ta", "Ta", "Ta", "Ta", "O", "O", "O", "O", "O", "O", "O", "O", "O", "O", "O", "O", "Ta", "Ta", "Ta", "Ta", "O", "O", "O", "O", "O", "O", "O", "O", "Ta", "Ta", "Ta", "Ta", "O", "O", "O", "O", "O", "O", "O", "O", "O", "O", "O", "O", "Ta", "Ta", "Ta", "Ta", "O", "O", "O", "O", "Pd", "Pd", "Pd", "Pd", "Pd", "Pd", "Pd", "Pd", "Pd", "Pd", "Pd", "Pd", "Cu", "Cu", "Cu", "Cu", "Cu", "Cu", "Cu", "Cu", "Cu", "Cu", "Cu", "Cu", "Pd", "Pd", "Pd", "Pd", "Pd", "Pd", "Pd", "Pd", "Pd", "Pd", "Pd", "Pd", "Cu", "Cu", "Cu", "Cu", "Cu", "Cu", "Cu", "Cu", "Cu", "Cu", "Cu", "Cu", "Pd", "Pd", "Pd", "Pd", "Pd", "Pd", "Pd", "Pd", "Pd", "Pd", "Pd", "Pd", "Cu", "Cu", "Cu", "Cu", "Cu", "Cu", "Cu", "Cu", "Cu", "Cu", "Cu", "Cu", "Pd", "Pd", "Pd", "Pd", "Pd", "Pd", "Pd", "Pd", "Pd", "Pd", "Pd", "Pd", "Cu", "Cu", "Cu", "Cu", "Cu", "Cu", "Cu", "Cu", "Cu", "Cu", "Cu", "Cu"], "positions_angstrom": [[-9.73, -2.025, 5.5], [-4.218, -2.025, 5.5], [-5.786, 4.627, 5.5], [-8.162, -8.678, 5.5], [-9.242, -3.819, 6.097], [-3.73, -3.819, 6.097], [-5.298, 2.833, 6.097], [-7.674, -10.471, 6.097], [-9.18, -5.659, 5.628], [-3.667, -5.659, 5.628], [-5.236, 0.993, 5.628], [-7.611, -12.311, 5.628], [-6.732, -6.076, 6.55], [-8.3, 0.576, 6.55], [-2.788, 0.576, 6.55], [-12.244, -6.076, 6.55], [-7.557, -3.577, 6.663], [-9.126, 3.075, 6.663], [-3.614, 3.075, 6.663], [-13.07, -3.577, 6.663], [-9.948, -0.536, 6.748], [-4.436, -0.536, 6.748], [-13.892, -7.189, 6.748], [-8.38, -7.189, 6.748], [-4.898, -3.94, 7.479], [-6.466, 2.713, 7.479], [-8.841, -10.592, 7.479], [-10.41, -3.94, 7.479], [-5.951, -1.152, 7.644], [-7.52, 5.5, 7.644], [-9.895, -7.805, 7.644], [-11.463, -1.152, 7.644], [-6.561, -4.821, 7.968], [-8.13, 1.831, 7.968], [-2.618, 1.831, 7.968], [-12.074, -4.821, 7.968], [-8.76, -1.448, 8.106], [-3.248, -1.448, 8.106], [-12.704, -8.1, 8.106], [-7.191, -8.1, 8.106], [-8.364, -5.688, 8.439], [-9.932, 0.964, 8.439], [-4.42, 0.964, 8.439], [-13.876, -5.688, 8.439], [-5.574, -6.025, 9.082], [-7.142, 0.627, 9.082], [-1.63, 0.627, 9.082], [-11.086, -6.025, 9.082], [-7.254, -1.483, 9.203], [-1.742, -1.483, 9.203], [-11.198, -8.135, 9.203], [-5.685, -8.135, 9.203], [-6.89, -3.357, 9.241], [-8.459, 3.295, 9.241], [-10.834, -10.01, 9.241], [-12.403, -3.357, 9.241], [-9.615, -3.65, 10.238], [-4.106, -3.667, 10.267], [-5.664, 2.979, 10.272], [-8.04, -10.329, 10.244], [-9.318, -5.482, 10.193], [-3.804, -5.497, 10.207], [-5.373, 1.15, 10.205], [-7.747, -12.16, 10.205], [-5.458, -1.04, 10.285], [-7.028, 5.606, 10.287], [-9.407, -7.69, 10.268], [-10.975, -1.024, 10.274], [-8.17, -1.313, 10.958], [-2.665, -1.325, 10.961], [-12.118, -7.985, 10.952], [-6.615, -7.979, 10.945], [-7.745, -5.524, 11.195], [-9.318, 1.13, 11.231], [-3.802, 1.123, 11.227], [-13.25, -5.537, 11.195], [-10.028, -2.174, 11.477], [-4.504, -2.178, 11.496], [-6.065, 4.472, 11.499], [-8.443, -8.83, 11.459], [-5.02, -5.836, 11.73], [-6.574, 0.808, 11.736], [-1.066, 0.802, 11.747], [-10.509, -5.832, 11.714], [-6.06, -3.02, 12.243], [-7.63, 3.614, 12.213], [-10.005, -9.733, 12.157], [-11.58, -3.015, 12.203], [-6.624, -6.452, 12.484], [-8.175, 0.19, 12.492], [-2.674, 0.2, 12.498], [-12.105, -6.461, 12.474], [-8.895, -3.357, 12.811], [-3.371, -3.354, 12.871], [-4.93, 3.315, 12.893], [-7.34, -10.014, 12.844], [-9.809, -0.89, 12.865], [-4.298, -0.895, 12.883], [-13.749, -7.534, 12.864], [-8.265, -7.544, 12.838], [-7.326, -1.155, 13.816], [-1.825, -1.181, 13.814], [-11.222, -7.812, 13.721], [-5.779, -7.822, 13.726], [-7.316, -3.133, 13.61], [-8.836, 3.522, 13.616], [-11.174, -9.756, 13.583], [-12.813, -3.127, 13.598], [-6.878, -5.088, 13.84], [-8.376, 1.562, 13.872], [-2.918, 1.536, 13.9], [-12.321, -5.077, 13.789], [-22.296, -12.204, 15.95], [-17.063, -3.306, 16.029], [-13.161, -1.52, 15.879], [-19.672, -7.795, 15.91], [-15.771, -5.898, 15.97], [-12.325, -4.721, 15.905], [-23.397, -9.592, 16.077], [-18.434, -10.366, 15.924], [-14.947, -9.201, 15.913], [-18.146, -0.708, 15.909], [-17.584, -13.68, 15.89], [-20.757, -5.104, 15.989], [-15.663, -1.151, 15.839], [-18.288, -5.57, 15.817], [-14.583, -3.661, 15.928], [-20.895, -10.033, 16.06], [-17.17, -8.033, 15.78], [-13.571, -7.035, 15.927], [-16.899, 1.555, 15.943], [-19.787, -12.552, 15.992], [-16.187, -11.515, 15.835], [-19.566, -2.857, 16.076], [-18.798, -15.899, 15.934], [-22.14, -7.347, 15.773], [-16.245, 0.193, 18.02], [-18.866, -4.268, 18.061], [-15.13, -2.482, 18.067], [-21.552, -8.624, 18.053], [-17.749, -6.947, 18.005], [-14.007, -5.343, 18.033], [-10.303, -3.718, 18.101], [-20.348, -11.395, 18.14], [-16.679, -9.784, 17.992], [-12.951, -8.11, 18.128], [-19.314, -14.221, 18.035], [-15.538, -12.592, 18.018], [-13.816, -0.279, 18.053], [-16.415, -4.732, 18.106], [-12.726, -3.125, 17.949], [-19.097, -9.132, 18.051], [-15.359, -7.564, 17.944], [-11.586, -5.946, 18.042], [-22.801, -10.918, 18.121], [-17.949, -12.029, 17.913], [-14.238, -10.357, 18.074], [-17.6, -1.983, 18.102], [-16.903, -14.758, 18.095], [-20.183, -6.468, 18.058], [-22.269, -12.261, 20.175], [-17.011, -3.392, 20.175], [-13.269, -1.728, 20.175], [-19.64, -7.826, 20.175], [-15.898, -6.163, 20.175], [-12.156, -4.5, 20.175], [-23.382, -9.489, 20.175], [-18.527, -10.598, 20.175], [-14.785, -8.935, 20.175], [-18.124, -0.62, 20.175], [-17.414, -13.37, 20.175], [-20.753, -5.055, 20.175], [-15.696, -1.174, 20.175], [-18.326, -5.609, 20.175], [-14.584, -3.946, 20.175], [-20.955, -10.044, 20.175], [-17.213, -8.381, 20.175], [-13.471, -6.718, 20.175], [-16.809, 1.598, 20.175], [-19.842, -12.815, 20.175], [-16.1, -11.152, 20.175], [-19.438, -2.837, 20.175], [-18.729, -15.587, 20.175], [-22.068, -7.272, 20.175], [-16.253, 0.212, 22.272], [-18.882, -4.223, 22.272], [-15.14, -2.56, 22.272], [-21.511, -8.658, 22.272], [-17.769, -6.995, 22.272], [-14.027, -5.332, 22.272], [-10.285, -3.669, 22.272], [-20.398, -11.43, 22.272], [-16.656, -9.767, 22.272], [-12.914, -8.104, 22.272], [-19.285, -14.201, 22.272], [-15.543, -12.538, 22.272], [-13.826, -0.342, 22.272], [-16.455, -4.777, 22.272], [-12.713, -3.114, 22.272], [-19.084, -9.212, 22.272], [-15.342, -7.549, 22.272], [-11.6, -5.886, 22.272], [-22.826, -10.875, 22.272], [-17.971, -11.984, 22.272], [-14.229, -10.321, 22.272], [-17.568, -2.006, 22.272], [-16.858, -14.756, 22.272], [-20.197, -6.44, 22.272]]}, "structure_relaxed_by_DFT": {"cell_angstrom": [[-7.081, 6.652, 0.0], [-7.887, -13.304, 0.0], [0.0, 0.0, 27.772]], "elements": ["O", "O", "O", "O", "Ta", "Ta", "Ta", "Ta", "O", "O", "O", "O", "O", "O", "O", "O", "O", "O", "O", "O", "Ta", "Ta", "Ta", "Ta", "O", "O", "O", "O", "O", "O", "O", "O", "Ta", "Ta", "Ta", "Ta", "O", "O", "O", "O", "O", "O", "O", "O", "O", "O", "O", "O", "Ta", "Ta", "Ta", "Ta", "O", "O", "O", "O", "O", "O", "O", "O", "Ta", "Ta", "Ta", "Ta", "O", "O", "O", "O", "O", "O", "O", "O", "O", "O", "O", "O", "Ta", "Ta", "Ta", "Ta", "O", "O", "O", "O", "O", "O", "O", "O", "Ta", "Ta", "Ta", "Ta", "O", "O", "O", "O", "O", "O", "O", "O", "O", "O", "O", "O", "Ta", "Ta", "Ta", "Ta", "O", "O", "O", "O", "Pd", "Pd", "Pd", "Pd", "Pd", "Pd", "Pd", "Pd", "Pd", "Pd", "Pd", "Pd", "Cu", "Cu", "Cu", "Cu", "Cu", "Cu", "Cu", "Cu", "Cu", "Cu", "Cu", "Cu", "Pd", "Pd", "Pd", "Pd", "Pd", "Pd", "Pd", "Pd", "Pd", "Pd", "Pd", "Pd", "Cu", "Cu", "Cu", "Cu", "Cu", "Cu", "Cu", "Cu", "Cu", "Cu", "Cu", "Cu", "Pd", "Pd", "Pd", "Pd", "Pd", "Pd", "Pd", "Pd", "Pd", "Pd", "Pd", "Pd", "Cu", "Cu", "Cu", "Cu", "Cu", "Cu", "Cu", "Cu", "Cu", "Cu", "Cu", "Cu", "Pd", "Pd", "Pd", "Pd", "Pd", "Pd", "Pd", "Pd", "Pd", "Pd", "Pd", "Pd", "Cu", "Cu", "Cu", "Cu", "Cu", "Cu", "Cu", "Cu", "Cu", "Cu", "Cu", "Cu"], "positions_angstrom": [[-9.73, -2.025, 5.5], [-4.218, -2.025, 5.5], [-5.786, 4.627, 5.5], [-8.162, -8.678, 5.5], [-9.242, -3.819, 6.097], [-3.73, -3.819, 6.097], [-5.298, 2.833, 6.097], [-7.674, -10.471, 6.097], [-9.18, -5.659, 5.628], [-3.667, -5.659, 5.628], [-5.236, 0.993, 5.628], [-7.611, -12.311, 5.628], [-6.732, -6.076, 6.55], [-8.3, 0.576, 6.55], [-2.788, 0.576, 6.55], [-12.244, -6.076, 6.55], [-7.557, -3.577, 6.663], [-9.126, 3.075, 6.663], [-3.614, 3.075, 6.663], [-13.07, -3.577, 6.663], [-9.948, -0.536, 6.748], [-4.436, -0.536, 6.748], [-13.892, -7.189, 6.748], [-8.38, -7.189, 6.748], [-4.898, -3.94, 7.479], [-6.466, 2.713, 7.479], [-8.841, -10.592, 7.479], [-10.41, -3.94, 7.479], [-5.951, -1.152, 7.644], [-7.52, 5.5, 7.644], [-9.895, -7.805, 7.644], [-11.463, -1.152, 7.644], [-6.561, -4.821, 7.968], [-8.13, 1.831, 7.968], [-2.618, 1.831, 7.968], [-12.074, -4.821, 7.968], [-8.76, -1.448, 8.106], [-3.248, -1.448, 8.106], [-12.704, -8.1, 8.106], [-7.191, -8.1, 8.106], [-8.364, -5.688, 8.439], [-9.932, 0.964, 8.439], [-4.42, 0.964, 8.439], [-13.876, -5.688, 8.439], [-5.574, -6.025, 9.082], [-7.142, 0.627, 9.082], [-1.63, 0.627, 9.082], [-11.086, -6.025, 9.082], [-7.254, -1.483, 9.203], [-1.742, -1.483, 9.203], [-11.198, -8.135, 9.203], [-5.685, -8.135, 9.203], [-6.89, -3.357, 9.241], [-8.459, 3.295, 9.241], [-10.834, -10.01, 9.241], [-12.403, -3.357, 9.241], [-9.607, -3.636, 10.212], [-4.095, -3.654, 10.243], [-5.656, 2.99, 10.248], [-8.035, -10.322, 10.226], [-9.331, -5.472, 10.183], [-3.817, -5.492, 10.201], [-5.384, 1.156, 10.198], [-7.76, -12.158, 10.199], [-5.46, -1.039, 10.279], [-7.029, 5.608, 10.28], [-9.41, -7.692, 10.265], [-10.974, -1.021, 10.266], [-8.172, -1.309, 10.947], [-2.667, -1.324, 10.949], [-12.12, -7.984, 10.939], [-6.619, -7.977, 10.93], [-7.762, -5.53, 11.182], [-9.331, 1.125, 11.219], [-3.816, 1.116, 11.213], [-13.265, -5.548, 11.185], [-10.023, -2.171, 11.475], [-4.508, -2.183, 11.494], [-6.069, 4.469, 11.5], [-8.447, -8.833, 11.459], [-5.037, -5.814, 11.705], [-6.59, 0.826, 11.717], [-1.082, 0.818, 11.728], [-10.524, -5.816, 11.691], [-6.058, -3.019, 12.221], [-7.634, 3.614, 12.178], [-9.986, -9.739, 12.162], [-11.575, -3.019, 12.159], [-6.629, -6.446, 12.48], [-8.177, 0.202, 12.494], [-2.677, 0.199, 12.498], [-12.104, -6.465, 12.465], [-8.918, -3.345, 12.804], [-3.395, -3.344, 12.872], [-4.96, 3.32, 12.879], [-7.346, -10.009, 12.836], [-9.824, -0.873, 12.862], [-4.316, -0.883, 12.87], [-13.759, -7.525, 12.862], [-8.268, -7.54, 12.839], [-7.337, -1.146, 13.774], [-1.834, -1.169, 13.769], [-11.231, -7.821, 13.675], [-5.752, -7.815, 13.664], [-7.328, -3.115, 13.587], [-8.844, 3.536, 13.589], [-11.196, -9.766, 13.565], [-12.81, -3.117, 13.561], [-6.883, -5.066, 13.796], [-8.384, 1.586, 13.841], [-2.958, 1.543, 13.865], [-12.311, -5.054, 13.743], [-22.295, -12.204, 15.896], [-17.07, -3.296, 15.953], [-13.113, -1.48, 15.805], [-19.664, -7.792, 15.829], [-15.737, -5.823, 15.853], [-12.375, -4.774, 15.838], [-23.393, -9.593, 16.007], [-18.409, -10.308, 15.843], [-14.985, -9.276, 15.818], [-18.155, -0.703, 15.85], [-17.633, -13.773, 15.749], [-20.767, -5.106, 15.906], [-15.641, -1.167, 15.806], [-18.28, -5.562, 15.798], [-14.578, -3.589, 15.874], [-20.892, -10.035, 16.005], [-17.133, -7.975, 15.759], [-13.608, -7.108, 15.859], [-16.922, 1.574, 15.906], [-19.761, -12.493, 15.923], [-16.231, -11.59, 15.811], [-19.577, -2.851, 16.025], [-18.811, -15.985, 15.89], [-22.149, -7.347, 15.753], [-16.25, 0.193, 17.941], [-18.868, -4.266, 17.991], [-15.14, -2.489, 18.012], [-21.549, -8.62, 17.983], [-17.755, -6.949, 17.962], [-14.018, -5.352, 17.959], [-10.29, -3.713, 18.049], [-20.342, -11.395, 18.064], [-16.681, -9.788, 17.931], [-12.956, -8.107, 18.058], [-19.312, -14.218, 17.949], [-15.531, -12.583, 17.978], [-13.819, -0.286, 17.978], [-16.416, -4.745, 18.017], [-12.726, -3.129, 17.857], [-19.099, -9.13, 17.977], [-15.368, -7.557, 17.824], [-11.591, -5.932, 17.972], [-22.791, -10.922, 18.041], [-17.943, -12.05, 17.796], [-14.234, -10.358, 17.999], [-17.609, -1.976, 18.021], [-16.905, -14.737, 17.999], [-20.184, -6.464, 17.973], [-22.273, -12.262, 20.082], [-17.014, -3.393, 20.082], [-13.272, -1.73, 20.082], [-19.644, -7.828, 20.082], [-15.902, -6.165, 20.082], [-12.159, -4.502, 20.082], [-23.386, -9.491, 20.082], [-18.531, -10.599, 20.082], [-14.789, -8.936, 20.082], [-18.127, -0.621, 20.082], [-17.418, -13.371, 20.082], [-20.756, -5.056, 20.082], [-15.7, -1.175, 20.082], [-18.329, -5.61, 20.082], [-14.587, -3.947, 20.082], [-20.958, -10.045, 20.082], [-17.216, -8.382, 20.082], [-13.474, -6.719, 20.082], [-16.813, 1.596, 20.082], [-19.845, -12.817, 20.082], [-16.103, -11.154, 20.082], [-19.442, -2.838, 20.082], [-18.732, -15.588, 20.082], [-22.071, -7.273, 20.082], [-16.256, 0.21, 22.179], [-18.885, -4.224, 22.179], [-15.143, -2.561, 22.179], [-21.514, -8.659, 22.179], [-17.772, -6.996, 22.179], [-14.03, -5.333, 22.179], [-10.288, -3.67, 22.179], [-20.402, -11.431, 22.179], [-16.66, -9.768, 22.179], [-12.918, -8.105, 22.179], [-19.289, -14.203, 22.179], [-15.547, -12.54, 22.179], [-13.829, -0.344, 22.18], [-16.458, -4.779, 22.18], [-12.716, -3.116, 22.18], [-19.087, -9.214, 22.18], [-15.345, -7.55, 22.18], [-11.603, -5.887, 22.18], [-22.829, -10.876, 22.18], [-17.974, -11.985, 22.18], [-14.232, -10.322, 22.18], [-17.571, -2.007, 22.18], [-16.861, -14.757, 22.18], [-20.2, -6.442, 22.18]]}, "run_times": ["search of a film's placings with PET-MAD (208 atoms): 157 s on 16 vCPUs (Intel Xeon).", "r²SCAN+rVV10 relaxation of a slab, 5 runs (96 to 208 atoms): 149 to 1,329 s each on 16 vCPUs (AMD EPYC).", "r²SCAN+rVV10 levels of a slab (208 atoms): 337 s on 16 vCPUs (AMD EPYC)."]}